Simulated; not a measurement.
{"formula": "RbCrVI6", "space_group": "P312", "property": "magnetic ordering temperature, exchange couplings and magnons", "method": {"name": "r²SCAN+U+rVV10 (U = 1 eV on Cr and 1 eV on V) fit to collinear orders' energies, with a classical Monte Carlo", "program": "The DFT code and UppASD 6.0.2", "known_error": "On oxides and fluorides with a U it was mostly too low, and came within a quarter of the measured ordering temperature for 7 of 9 in our first test but only 1 of 11 in a second, where it gave 0.1 to 2 times the measured one, and it was far too high for a ferromagnetic iodide."}, "notes": ["These values belong to the calculated collinear order, which may well not be the real one, and another order would have others.", "The couplings are from the energies of collinear orders, with the relaxed crystal held. 13 runs were made, in cells of up to 18 atoms. The k-meshes have 24 to 64 points.", "The Curie–Weiss temperature is much rougher than an ordering temperature, and can have the wrong sign where couplings compete.", "A coupling's neighbours are the number of such pairs that an atom of its first site has, on average.", "With the same couplings, quantum spins S would have mean-field and Curie–Weiss temperatures (S + 1)/S times as large as these classical ones.", "With a U the couplings and magnons may still be too strong. Classical spins order too low, which can hide that in the temperature.", "The values leave out spin–orbit coupling.", "The remaining notes are on the crystal's structure and ground state.", "In our tests on five chlorides and bromides, the gap in r²SCAN with a U was up to 1.5 eV too narrow.", "r²SCAN+U+rVV10 can choose the wrong magnetic order, or give one to a crystal that really has none."], "caution": "Some of these results are doubtful; see the notes after them.", "values": {"curie_temperature_K": 53, "mean_field_temperature_K": 136, "curie_weiss_temperature_K": 136, "model_keeps_the_order": true, "magnon_bandwidth_meV": 43, "mean_spins_with_what_they_induce_μB": {"Cr": 3.0, "V": 3.0}, "chief_couplings": [{"pair": "Cr–V", "distance_Å": 4.16, "neighbours": 3, "J_meV": 10.9}, {"pair": "Cr–V", "distance_Å": 8.32, "neighbours": 3, "J_meV": -0.08}, {"pair": "Cr–Cr", "distance_Å": 7.2, "neighbours": 6, "J_meV": 0.6}, {"pair": "V–V", "distance_Å": 7.2, "neighbours": 6, "J_meV": 0.25}]}, "structure": {"cell": {"a": 7.204, "c": 8.077}, "sites": [["Rb", "1a", 0, 0, 0], ["Cr", "1d", "1/3", "2/3", 0.5], ["V", "1f", "2/3", "1/3", 0.5], ["I", "6l", 0.0086, 0.3668, 0.6968]], "relaxed_in": "r²SCAN+U+rVV10 (U = 1 eV on Cr and 1 eV on V)", "starting_structure": "a calculated one from the Alexandria database"}, "ground_state": {"method": "r²SCAN+U+rVV10", "program": "dft", "energy_above_hull_meV_per_atom": 46, "magnetic_order": "ferromagnetic", "kind_of_order_is_decided_in_this_method": false}, "notes_on_the_results": {"notes": ["They are fitted to E = −Σ J e·e over pairs of unit vectors, so a positive J favours parallel spins. There are 6 couplings, out to 8.3 Å, which take in those of longer bonds. Of the couplings, 2 are too small to tell from none, and taken as none. The fit misses the energies by 0.07 meV per spin, where those energies span 32 meV per spin.", "All of one atom's couplings add up to: Cr +36.2, V +33.9 meV.", "In the model this order is stable against every small turn, so no spiral, canting or other order lies lower.", "In one direction its order has next to no stiffness, since its layers or chains are hardly coupled or since couplings cancel, and a lone layer or chain of such spins never quite orders. So the Monte Carlo's figure is only an estimate: the temperature at which the order spreads across the finite sample that was simulated, or across one of its layers. Whether and where the real crystal orders would depend on its anisotropy and on quantum fluctuations, which are left out.", "The magnons are from linear spin-wave theory without anisotropy, and some spins twist almost freely, at least in one direction, so no stiffness is given for the long waves.", "The remaining notes are on the crystal's structure and ground state.", "The magnetic order is undecided, since the lowest states are too close to rank with confidence.", "The gap depends on the order: in r²SCAN+U+rVV10 and on the same k-points, another state, with opposed spins and no net moment, has a gap that is 0.06 eV wider."]}, "run_times": {"this_property": ["r²SCAN+U+rVV10 single point, 11 runs (18 atoms, spin-polarised): from 14 s (32 k-points) to 49 s (24 k-points) on 16 vCPUs, summing to 5.1 min.", "r²SCAN+U+rVV10 single point, 2 runs (9 atoms, 4×4×4 k-mesh, spin-polarised): 22 to 34 s each on 4 vCPUs (Intel Xeon).", "UppASD, classical Heisenberg Monte Carlo temperature scan with the model's ground state and spin waves (2 spins and 12 couplings per cell, supercells of some thousands of spins): 21 s on 16 vCPUs (Intel Xeon).", "Together these used 91 vCPU-minutes."]}}